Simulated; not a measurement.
{"formula": "ScZn", "space_group": "Pm-3m", "property": "plasma frequency and Fermi velocity", "method": {"name": "r²SCAN", "program": "The DFT code and BoltzTraP2 26.3.1", "known_error": "In our tests on 28 metals, its plasma frequencies missed the measured ones by 13% in the median and were mostly too high, most of all in the magnets Fe and FeSn, at 1.7 and 2.6 times the measured."}, "notes": ["BoltzTraP2 interpolated the bands from 489 irreducible k-points. The sums over the Fermi surface are at 300 K, without spin–orbit coupling. The plasma frequency is Drude's, unscreened. All electrons are taken to have one mean free path λ, which isn't calculated. Correlations that make electrons heavier are left out."], "values": {"plasma_frequency_eV": 4.78, "rms_fermi_velocity_1e5_m_per_s": 4.69, "resistivity_times_mean_free_path_1e-16_ohm_m2": 10.7}, "structure": {"cell": {"a": 3.33}, "sites": [["Sc", "1a", 0, 0, 0], ["Zn", "1b", 0.5, 0.5, 0.5]], "relaxed_in": "r²SCAN", "starting_structure": "a measured one from the Crystallography Open Database"}, "ground_state": {"method": "r²SCAN", "program": "dft", "energy_above_hull_meV_per_atom": 0, "magnetic_order": "none"}, "run_times": {"this_property": ["r²SCAN single point with band energies, 5 runs (2 atoms, 1,372 k-points): from 2 s (bands at 204 k-points) to 5 s (bands at 489 k-points) on 4 vCPUs, summing to 17 s.", "BoltzTraP2, band interpolation and Boltzmann transport, 3 runs (2 atoms, 3 bands): from 8 s (85 irreducible k-points) to 10 s (489 irreducible k-points) on 4 vCPUs (Intel Xeon), summing to 26 s.", "Together these used 2.9 vCPU-minutes."]}}